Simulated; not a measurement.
{"formula": "GdSi", "space_group": "Pnma", "property": "relaxed structure and ground state", "method": {"name": "PBE0", "program": "dft", "in_general": "The crystal is relaxed with density functional theory in a plane-wave PAW code, using PBE0, a hybrid functional with a quarter of exact exchange, with spin. DFT starts from a learned potential's guess (PET-MAD or PET-OMat) where that lies near the starting structure, and from the starting structure too where the guess goes far. A few collinear magnetic orders are tried wherever a moment survives, and the relaxation keeps the starting symmetry unless such an order lowers it. All this is at 0 K, for perfectly ordered crystals, without zero-point energy, spin–orbit coupling, a Hubbard U or long-range dispersion forces. Here r²SCAN relaxes each crystal first and searches its magnetic orders. PBE0 then relaxes it again on a coarser k-mesh, and its energy is corrected to the usual mesh by the change that r²SCAN shows between the two. In HSE06, where we tested it, that leaves an error of about 2 meV per atom in an insulator, and up to 20 in a metal. Where both functionals give a crystal no moments and a gap of over 0.15 eV, and r²SCAN shows that the coarser mesh displaces its structure, that is corrected in the same way."}, "notes": ["PBE0 began from r²SCAN's result, and ran on a coarser k-mesh. Its energy is corrected to the usual mesh by the change that r²SCAN shows between the two, which in a metal leaves it uncertain by 5 to 20 meV per atom."], "structure": {"cell": {"a": 7.955, "b": 3.873, "c": 5.774}, "sites": [["Gd", "4c", 0.1786, 0.25, 0.1137], ["Si", "4c", 0.0359, 0.25, 0.6227]], "relaxed_in": "PBE0", "starting_structure": "a measured one from the Crystallography Open Database", "before_relaxation": {"space_group": "Pnma", "cell": {"a": 7.973, "b": 3.858, "c": 5.753}, "sites": [["Gd", "4c", 0.1791, 0.25, 0.1143], ["Si", "4c", 0.0371, 0.25, 0.6269]]}}, "values": {"volume_Å3_per_atom": 22.24, "density_g_per_cm3": 6.92, "formation_energy_eV_per_atom": -0.834, "band_gap_eV": 0.0, "magnetic_order": "antiferromagnetic", "net_spin_moment_μB_per_formula_unit": 0.0, "largest_atomic_spin_moment_μB": 7.2}, "measured": ["Measured at an unlisted temperature: a = 7.973 Å, b = 3.858 Å and c = 5.753 Å (Nagaki and Simon, Acta Crystallographica C, 1990; COD 9007791). The relaxed volume is 0.5% larger. In the measured cell, the relaxed fractional coordinates put every atom within 0.03 Å of its measured place."], "notes_on_the_results": {"notes": ["Relaxed GdSi: space group Pnma, 8 atoms in the primitive cell, 22.24 Å³ per atom, 6.92 g/cm³", "Neighbours: Gd has 7 Si at 2.99 to 3.15 Å and 6 Gd (4 at 3.66 and 2 at 3.68 Å). Si has 2 Si at 2.47 Å (103° apart) and 7 Gd at 2.99 to 3.15 Å.", "Formation energy: −0.834 eV per atom, from ferromagnetic hcp Gd (space group P6_3/mmc) and Si (space group Fd-3m).", "Magnetism: antiferromagnetic, with no net moment. Spins are opposed in half of the Gd–Gd pairs at 3.66 Å and in none at 3.68 Å. The moments within atomic spheres, whose radii are about 0.4 of each atom's shortest bond and so grow with it, are Gd ±7.20 and ±7.18; Si ±0.03 and 0.00 μB. r²SCAN searched the magnetic orders from 13 collinear starts, and its best with opposed spins was then relaxed in PBE0, as were parallel spins. In PBE0 it lies 4.2 meV per Gd below them, give or take 40 on these k-meshes, which is too little to rank them. In r²SCAN itself, the best order with opposed spins lies 2.1 meV per Gd below parallel spins.", "This order strains the crystal by up to 0.5% and shifts atoms by up to 0.03 Å, which is averaged out in the structure above.", "r²SCAN had relaxed the crystal to 22.29 Å³ per atom.", "Band gap (PBE0): none, so it is a metal."]}, "run_times": {"this_calculation": ["r²SCAN single point, 10 runs (8 atoms, spin-polarised): from 9 s (180 k-points, light settings) to 34 s (200 k-points, light settings) on 4 vCPUs, summing to 2.5 min.", "r²SCAN single point, 17 runs (spin-polarised): from 7 s (16 atoms, 90 k-points, light settings) to 54 s (16 atoms, 270 k-points) on 16 vCPUs, summing to 4.5 min.", "r²SCAN relaxation, 4 runs (spin-polarised): from 11 s (8 atoms, 210 k-points, 5 steps) to 27 s (16 atoms, 120 k-points, 6 steps) on 16 vCPUs (AMD EPYC), summing to 77 s.", "PBE0 single point, 2 runs (16 atoms, 63 k-points, spin-polarised): 6.2 to 9.1 min each on 32 vCPUs (AMD EPYC).", "PBE0 single point, 2 runs (8 atoms, 126 k-points, spin-polarised): 4.1 to 8.1 min each on 16 vCPUs.", "PBEsol+U single point, 4 runs (spin-polarised): from 6 s (8 atoms, 18 k-points) to 10 s (16 atoms, 12 k-points) on 4 vCPUs (Intel Xeon), summing to 30 s.", "PBEsol+U search for the lowest filling of the orbitals, 2 runs (spin-polarised, light settings): 17 s (8 atoms, 18 k-points) and 62 s (16 atoms, 12 k-points) on 4 vCPUs (Intel Xeon).", "PBE0 relaxation (8 atoms, 126 k-points, spin-polarised, 6 steps): 32 min on 16 vCPUs (Intel Xeon).", "PBE0 relaxation (16 atoms, 63 k-points, spin-polarised, 5 steps): 26 min on 32 vCPUs (AMD EPYC).", "Together these used 36 vCPU-hours."]}}